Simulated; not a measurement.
{"fragment": "Al(acac)(CH3)2", "formula": "AlC7H13O2", "abbreviations": {"acac": "acetylacetonate, C5H7O2"}, "face": "θ-CuAl₂(001)", "about": "Part of a network of reactions for the thermal atomic layer deposition of CuAl2 on itself. The slab was cut from the crystal at rev-vdW-DF2's lattice (a = 6.044, c = 4.870 Å), and is 7.1 Å thick, with its lowest 55% of atoms held and Al outermost. In rev-vdW-DF2 it had the lowest surface energy of 29 endings of 9 low-index faces that aren't polar, each in its smallest cell, at chemical potentials midway between those of the film's equilibria with its two neighbouring solids. In rev-vdW-DF2's tests of this slab with Cl, CO and an adatom, a finer k-mesh than the energies' moved an energy of adsorption by up to 0.07 eV (5.8%), a wider cell (where the site was the same) by 0.02 eV (1.8%), and more held layers by 0.10 eV (8.0%), where the percentages are of those energies' mean size. The film is taken to be this form of the crystal, though it may grow in another, or be amorphous.", "method": "Plane-wave PAW DFT. rev-vdW-DF2 made the structures and vibrations, from starts that learned potentials proposed, and r²SCAN+rVV10, optB88-vdW and RPBE are single points on those structures. optB88-vdW is close kin to rev-vdW-DF2, so their agreement shows little, and RPBE has no dispersion, so it binds large fragments too weakly. A star marks what is adsorbed. Each fragment is alone in its cell on a clean face, where a film that grows is crowded and rough. Energies are electronic, with no zero-point energy unless they say so. The slab is Al80Cu30, with its lowest 60 atoms held, in a cell of 1.83 nm² by 25 Å, with a dipole correction. Its k-mesh is 2×2 shifted for structures and 3×3 for energies, which are extrapolated from a Gaussian smearing of 0.2 eV. Each energy had a search for lower electronic states. rev-vdW-DF2's also tested for a magnet, and the other methods have spin only where it found one. Free molecules and solids were relaxed in rev-vdW-DF2 too, in cells and meshes of their own, and each method has one cutoff for them and the slab. Atoms count as bonded within 1.22 times the sum of their covalent radii plus 0.1 Å, and hollows of different stacking aren't told apart. Wavenumbers are with the slab held still, so by the reduced mass the stretch of a bond to one of its atoms is too low, by up to about half where that atom is much the lighter.", "search": "The learned potential PET-MAD relaxed 112 starts, which were made by docking it at random sites. It then tried 96 changes to the lowest. Another learned potential relaxed 144 more starts. DFT relaxed 4 of the proposed structures.", "known_errors": ["Against 9 binding energies of H, O and small molecules on Ru, Rh and Ir, derived from measurements, the mean absolute error was 0.33 eV (29% of the mean size) in rev-vdW-DF2, 0.49 (43%) in r²SCAN+rVV10, 0.33 (29%) in optB88-vdW and 0.29 (25%) in RPBE. In rev-vdW-DF2, all of them were too strong. RPBE's error is mostly that of NH₃ and two alkanes, which it binds too weakly or not at all. In rev-vdW-DF2, 7 differences between them of over 0.2 eV (0.61 on average) were 25% off, and 100% had the right sign. So rev-vdW-DF2 missed our pass mark (0.2 eV and 25%, with differences under 50% off and 85% right in sign). Trends between faces are barely tested. No measured case had a halogen, a precursor or a large ligand, or was on Mo or a compound.", "In all 26 whole reactions that were checked against tabulated enthalpies (of metal halides, carbonyls and RuO₄), all four methods put the way from the gaseous precursor to the film too far uphill, by a mean 1.6 to 1.9 eV a molecule (47% to 57% of the mean size). Their spread doesn't show this error, and how it's shared among the steps is unknown.", "A random 75 early fragments were searched again, about three times as hard and from another seed. In rev-vdW-DF2 that found a state over 0.1 eV lower (3% of a mean formation energy) in 6 of them, by at most 0.8 eV. The larger ones among them had had about 50 to 65 starts on PET-MAD, where later ones have 112."], "first_starts_that_became_something_else_on_PET-MAD": {"Al(acac)(CH3)* + CH3*": 14, "AlO(CH3CCHC(CH3)O)(CH3)* + CH3*": 1}, "adsorption_energy_eV": {"reaction": "Al(acac)(CH3)2(g) → Al(acac)(CH3)2*", "rev-vdW-DF2": -1.95, "r²SCAN+rVV10": -1.99, "optB88-vdW": -2.14, "RPBE": -0.24, "range": "1.90 eV, 120% of their mean size (0.19 eV without RPBE)", "signs": "agree"}, "formation_energy_eV": {"reaction": "Al(solid) + 7 CH4(g) + 2 H2O(g) → Al(acac)(CH3)2* + 9.5 H2(g)", "rev-vdW-DF2": 2.73, "r²SCAN+rVV10": 3.38, "optB88-vdW": 2.17, "RPBE": 5.55, "range": "3.38 eV, 98% of their mean size (1.21 eV without RPBE)", "signs": "agree"}, "desorption": {"about": "Whole, by detailed balance with an ideal gas, assuming that every collision sticks with no barrier, on 15 sites a nm². It may react sooner. The adsorbate's atoms vibrate harmonically on a rigid slab, with imaginary modes and those under 50 cm⁻¹ raised to that, which understates the entropy of what is loosely bound.", "°C": [200, 300, 400], "rev-vdW-DF2_zero_point_change_on_adsorbing_eV": -0.01, "free_energy_of_adsorption_at_10_Pa_eV": {"rev-vdW-DF2": [-0.36, -0.02, 0.31], "r²SCAN+rVV10": [-0.4, -0.06, 0.27], "optB88-vdW": [-0.55, -0.21, 0.12]}, "log10_rate_constant_per_s": {"rev-vdW-DF2": [0.0, 3.6, 6.0], "r²SCAN+rVV10": [-0.4, 3.2, 5.7], "optB88-vdW": [-2.0, 1.9, 4.6], "range": [2.0, 1.7, 1.4]}, "unbound_at_this_structure_or_too_weakly_bound_for_a_rate_in": ["RPBE"]}, "in_rev-vdW-DF2": {"bonded": "C to 1 Al; O to 1 Al (×2)", "bonds_to_the_slab_Å": {"C14–Al(s)": [2.14], "O15–Al(s)": [1.89], "O23–Al(s)": [1.93]}, "own_bonds_Å": {"Al1–C2": 1.97, "Al1–C6": 1.97, "C10–C14": 1.53, "Al1–O15": 1.86, "C14–O15": 1.49, "C14–C16": 1.48, "C16–C18": 1.37, "C18–C19": 1.49, "Al1–O23": 1.92, "C18–O23": 1.41}, "bader_charge_e": -1.69, "bader_charges_e": {"Al1": 2.38, "C2": -0.73, "C6": -0.7, "C10": 0.03, "C14": -0.11, "O15": -1.41, "C16": -0.08, "C18": 0.33, "C19": 0.04, "O23": -1.42}, "work_function_eV": {"clean": 4.06, "with_it": 3.91}, "largest_move_of_a_slab_atom_Å": 0.49, "wavenumbers_cm-1": "57 75 79 100 121 133 144 151 162 179 197 202 209 229 244 261 270 300 364 379 411 472 510 544 565 578 597 604 664 668 701 712 733 825 843 915 988 1002 1010 1046 1137 1161 1180 1194 1273 1349 1354 1393 1404 1407 1410 1410 1417 1421 1441 1564 2895 2912 2917 2918 2954 2961 2972 2975 2982 2994 3010 3018 3059", "poses_and_their_eV_above_it_on_the_structures_mesh": [["C to 1 Al; O to 1 Al (×2)", 0.0], ["C to 1 Al; O to 1 Al (×2)", 0.07], ["O to 1 Al (×2); C to 1 Al", 0.11], ["C to 1 Al (×2); O to 1 Al", 0.16]], "structure_Å": "Al1 0.00 0.00 3.16; C2 1.40 1.38 3.00; H3 2.40 0.97 2.75; H4 1.51 1.86 3.99; H5 1.20 2.20 2.29; C6 -0.45 -0.41 5.03; H7 0.47 -0.69 5.58; H8 -0.82 0.50 5.53; H9 -1.19 -1.20 5.21; C10 -3.61 -0.16 3.18; H11 -4.04 0.78 2.79; H12 -4.43 -0.88 3.30; H13 -3.17 0.05 4.17; C14 -2.57 -0.70 2.20; O15 -1.48 0.32 2.07; C16 -2.03 -2.01 2.60; H17 -2.78 -2.70 3.01; C18 -0.75 -2.49 2.58; C19 -0.31 -3.73 3.29; H20 -1.15 -4.42 3.46; H21 0.47 -4.26 2.72; H22 0.13 -3.45 4.26; O23 0.32 -1.64 2.21; Al(s) -3.49 -1.14 0.32; Al(s) -1.39 0.87 0.27; Al(s) 0.76 -1.51 0.34"}, "run_times": ["a search for a fragment's poses with the learned potential PET-MAD (133 atoms): 960 s on 16 vCPUs (AMD EPYC).", "relaxations with a learned potential, and not DFT (133 atoms): 32 s on one shared H100.", "rev-vdW-DF2 relaxation of a slab, 5 runs (110 to 133 atoms): 31 to 142 s each on 16 vCPUs (AMD EPYC).", "rev-vdW-DF2 single point on a slab, with a search for lower electronic states, 3 runs (110 to 133 atoms): 31 to 241 s each on 16 vCPUs (AMD EPYC).", "r²SCAN+rVV10 single point on a slab, with a search for lower electronic states, 2 runs (110 to 133 atoms): 165 to 185 s each on 16 vCPUs (AMD EPYC).", "optB88-vdW single point on a slab, with a search for lower electronic states, 2 runs (110 to 133 atoms): 66 to 81 s each on 16 vCPUs (AMD EPYC).", "RPBE single point on a slab, with a search for lower electronic states, 2 runs (110 to 133 atoms): 41 to 53 s each on 16 vCPUs (AMD EPYC).", "rev-vdW-DF2 force constants of an adsorbate by finite differences in the DFT code, 4 runs (133 atoms): 683 to 1,032 s each on 16 vCPUs (AMD EPYC)."]}